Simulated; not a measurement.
{"formula": "YAg2ScS4", "space_group": "P2/m", "property": "dielectric response", "method": {"name": "r²SCAN perturbation theory, at 0 K", "program": "dft", "known_error": "In our tests against measurements, in r²SCAN, electronic permittivities over 5, in transition metals' compounds, were typically 16% too high (12 crystals)."}, "notes": ["The indices and the reflectance, at normal incidence, hold well below the gap and above the vibrations, and the polarisability is by Clausius and Mossotti's relation. A single permittivity is a mean over directions, and the single index and the reflectance follow from the mean electronic permittivity. The principal indices are listed lowest first, and the birefringence is their spread.", "Tensors have x along a and y in the plane of a and b, and a Born tensor is that of the atom at its site's listed position, with a row for each direction of the field. An element's sites are numbered in the structure's order.", "The listed frequencies are harmonic, at Γ and transverse, with each degenerate set given once, and a negative one is imaginary. Stability away from Γ wasn't calculated.", "The remaining notes are on the crystal's structure and ground state.", "r²SCAN puts Cu's and Ag's filled d levels too high, so such a compound's gap is typically 0.6 to 1.1 eV too narrow, and can close."], "caution": "Some of these results are doubtful; see the notes after them.", "values": {"static_permittivity": null, "electronic_permittivity": 7.38, "ionic_permittivity": null, "refractive_index": 2.72, "principal_refractive_indices": [2.638, 2.727, 2.782], "birefringence": 0.144, "reflectance_below_the_gap": 0.213, "electronic_polarisability_Å3_per_formula_unit": 26.6, "static_permittivity_tensor": null, "electronic_permittivity_tensor": [[7.43, 0, 0.06], [0, 7.74, 0], [0.06, 0, 6.97]], "born_charges_e": [{"site": "Ag1", "mean": 1.47, "tensor": [[1.47, 0, 0.04], [0, 1.5, 0], [0.03, 0, 1.46]]}, {"site": "Ag2", "mean": 1.38, "tensor": [[1.28, 0, -0.11], [0, 1.43, 0], [-0.15, 0, 1.43]]}, {"site": "Y", "mean": 3.89, "tensor": [[4.58, 0, 0.22], [0, 4.19, 0], [0.16, 0, 2.91]]}, {"site": "Sc", "mean": 4.02, "tensor": [[4.31, 0, -0.16], [0, 4.69, 0], [-0.17, 0, 3.05]]}, {"site": "S1", "mean": -2.66, "tensor": [[-3.04, 0, 0.12], [0, -2.74, 0], [0.21, 0, -2.18]]}, {"site": "S2", "mean": -2.73, "tensor": [[-2.77, 0, -0.12], [0, -3.16, 0], [-0.14, 0, -2.24]]}], "infrared_active_frequencies_cm-1": [-22, 27, 36, 45, 59, 83, 92, 115, 165, 167, 209, 228, 250, 270, 273], "permittivity_that_each_adds": null, "other_optical_frequencies_cm-1": [164, 178, 215, 223, 276, 300], "highest_polar_longitudinal_frequency_cm-1": 331}, "structure": {"cell": {"a": 6.747, "b": 3.89, "c": 6.716, "beta": 111.45}, "sites": [["Ag", "1a", 0, 0, 0], ["Ag", "1e", 0.5, 0.5, 0], ["Y", "1f", 0, 0.5, 0.5], ["Sc", "1g", 0.5, 0, 0.5], ["S", "2m", 0.2641, 0, 0.7333], ["S", "2n", 0.2598, 0.5, 0.269]], "relaxed_in": "r²SCAN", "starting_structure": "a calculated one from the Alexandria database"}, "ground_state": {"method": "r²SCAN", "program": "dft", "energy_above_hull_meV_per_atom": 45, "magnetic_order": "none"}, "notes_on_the_results": {"notes": ["The static permittivity is too unsure to count as a result. A vibration at Γ is imaginary, at 22i cm⁻¹, so in r²SCAN the crystal would distort, unless zero-point motion or heat holds it. The ions' response holds only at a minimum. Moving the atoms along the vibration at 22i cm⁻¹ would lower the space group to Pm. From the electrons and the real vibrations alone, the static permittivity would be 31.3 along b, and from 15.3 to 23.6 in the plane of a and c, with a mean of 23.4. That leaves out a polar vibration that came out imaginary or at zero, so a real crystal's value may be far higher for a field along that vibration's dipole.", "The lowest optical vibration's kinetic energy is 58% Ag, 23% S and 12% Y, and the highest one's 100% S.", "By site, the lowest vibration's kinetic energy is 46% Ag1, 14% S1, 12% Y and 12% Ag2.", "The structure's symmetry forbids piezoelectricity."]}, "run_times": {"this_property": ["r²SCAN DFPT Γ-point phonons, permittivity and Born charges with their ground state (8 atoms, 96 k-points, further k-points of its own for the field's response): 25 s on 16 vCPUs (AMD EPYC).", "r²SCAN DFPT Γ-point phonons with their ground state (8 atoms, 336 k-points): 51 s on 16 vCPUs (Intel Xeon).", "Together these used 20 vCPU-minutes."]}}